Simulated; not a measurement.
{"formula": "BiAsO4", "space_group": "I4_1/a", "property": "large polarons", "method": {"name": "r²SCAN, by Fröhlich's model and Feynman's solution of it, from the band masses, the Born charges and the vibrations at Γ", "program": "dft", "known_error": "In our tests on six simple semiconductors and halides, the electrons' coupling lay within 20% of the value that follows from measurements in five (listed by Devreese, arXiv:cond-mat/0004497) and was half of it in CuCl (whose measured phonon we took from memory), and holes, edges of d or f bands and compounds of Pb, Bi or Po weren't tested."}, "notes": ["Spin–orbit coupling is left out. Where an edge is made of the levels of Bi or As, other than s levels, it can change that carrier's mass severalfold, and the other values change with the mass.", "Masses are in electron masses, at the polar phonons' energy from each band edge, and α is the Fröhlich coupling. The model leaves out short-range forces, which can trap a carrier whatever its α.", "Here k is in the reciprocal vectors of the cell that is given.", "The remaining notes are on the crystal's structure and ground state.", "With spin–orbit coupling a gap in r²SCAN is usually too narrow, so it needn't be nearer the real one than the gap without."], "values": {"electron_frohlich_coupling": 2.3, "electron_polaron_binding_meV": 118, "electron_polaron_mass_m_e": 0.93, "hole_frohlich_coupling": 3.19, "hole_polaron_binding_meV": 166, "hole_polaron_mass_m_e": 2.3, "mean_longitudinal_polar_phonon_meV": 50}, "structure": {"origin_choice": 2, "cell": {"a": 5.096, "c": 11.702}, "sites": [["Bi", "4a", 0, 0.25, 0.125], ["As", "4b", 0, 0.25, 0.625], ["O", "16f", 0.14, 0.0044, 0.7023]], "relaxed_in": "r²SCAN", "starting_structure": "a calculated one from the Materials Project"}, "ground_state": {"method": "r²SCAN", "program": "dft", "energy_above_hull_meV_per_atom": 0, "magnetic_order": "none"}, "notes_on_the_results": {"notes": ["ε∞ is 4.97 and ε₀ is 33.2, and 1/ε∞ − 1/ε₀, as a mean over directions, is 0.170. The longitudinal polar modes that screen most lie between 20 and 106 meV. One mean stands for them only roughly.", "Electrons, at a point near k = (0.58, 0.15, 0): the conductivity mass is 0.57, and α uses ⟨√m⟩² = 0.60. Summed over the polar modes, α is 2.30, and with a mean phonon of 50 meV the length √(ħ/2mω) is 11.3 Å. The polaron is bound by 118 meV, and its mass is 0.93.", "Holes, at a point near k = (0.39, 0.03, 0): the conductivity mass is 1.2, and α uses ⟨√m⟩² = 1.2. Summed over the polar modes, α is 3.19, and with a mean phonon of 50 meV the length √(ħ/2mω) is 8.1 Å. The polaron is bound by 166 meV, and its mass is 2.3.", "The remaining notes are on the crystal's structure and ground state.", "Without spin–orbit coupling, a wide gap in r²SCAN of an oxide of Bi is typically within about 10% of the measured edge of absorption."]}, "run_times": {"this_property": ["r²SCAN DFPT Γ-point phonons, permittivity and Born charges with their ground state (12 atoms, 75 k-points, further k-points of its own for the field's response): 19 s on 16 vCPUs (AMD EPYC).", "r²SCAN single point with band energies, 2 runs (12 atoms, 75 k-points, bands at 197 k-points): 10 s each on 16 vCPUs (AMD EPYC).", "r²SCAN single point with band energies (12 atoms, 75 k-points, bands at 1 k-point): 7 s on 4 vCPUs (AMD EPYC).", "Together these used 11 vCPU-minutes."]}}